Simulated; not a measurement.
{"material": "amorphous SiO₂/largely crystalline HfO₂ with an oxide layer of 75% Po and 25% Dy", "family": "dipole layers between amorphous silica and largely crystalline hafnia", "design": {"dopant": "Dy", "codopant": "Po", "share": 75}, "added_cations_1e14_per_cm2": {"Dy": 1.81, "Po": 5.44}, "method": "Learned potentials made this structure. NEP89 quenched the two films, and PET-MAD relaxed them, and then, with every mass set to 25 u, melted the middle of the stack at 5000 K, held it at 3200 K for 4.5 ps, cooled it to 1400 K in 9 ps and then to 100 K, and relaxed it. r²SCAN in our DFT code at 500 eV (PAW, Γ point, dipole correction) then relaxed it for up to 12 steps, towards 0.12 eV/Å. Atoms tagged 0 stayed where the potentials put them, and those tagged 2 moved as one body. The undoped stacks' and crystalline oxides' values were calculated beforehand in our DFT code, with the same PAW files. A threshold shift is the vacuum step of a blank, which is the same stack with a layer of HfO₂, less this stack's. The learned potential is poor for open 4f shells, so it melted Y in place of Dy, and only the DFT relaxation tells the two apart. There Dy is trivalent, with its 4f electrons held in the core, so their levels are left out of the gap.", "check_against_measurements": "This method missed its check: for six elements, differences between mean shifts were 0.32 V off, where 0.25 was allowed and predicting no change gives 0.44. That supports a large change's direction, and not its size. The other quantities are unchecked. Measured with Dy alone, in other stacks: about −0.25 V from a 1 nm cap, of which an unknown share reached the interface (Van Elshocht et al., Journal of Vacuum Science and Technology B 27, 209, 2009). No measured shift was compared for Po.", "limits": "There is no silicon channel, gate metal or fixed charge, and the layer was put at the interface by hand. The potentials have no explicit long-range electrostatics. PET-MAD's energies favour large dipoles more than r²SCAN's do, so it probably exaggerates differences between layers. The slab's free faces can set its gap. The melt's height is fixed by an assumed volume for each oxide, which the added thickness mostly repeats.", "note": "This is one small glass. Its step scatters from glass to glass by 0.6 to 1.2 V, depending on the layer, so only the mean of many is a prediction. A state's shares are as our DFT code divides it among the atoms, and another division would give other shares.", "caution": "Some of these results are doubtful; see the notes after them.", "zero_of_the_shifts": "The blank only adds HfO₂ to HfO₂, which should shift nothing, yet its vacuum step lies 0.26 ± 0.05 V from that of the stack with no layer, for an unknown cause. So the zero of these shifts is unsure by about that much, and those from the blank were mostly more negative than the measured ones.", "threshold_shift_of_all_cells_V": {"mean": -0.756, "standard_error": 0.068, "cells": 127, "mean_from_the_stack_with_no_layer": -0.495}, "r2SCAN": {"vacuum_step_hafnia_less_silica_eV": 0.544, "slab_gap_eV": 1.496, "highest_filled_state_shares": {"Si": 0.0, "O": 0.95, "Hf": 0.05, "Dy": 0.0, "Po": 0.0}, "lowest_empty_state_shares": {"Si": 0.04, "O": 0.48, "Hf": 0.0, "Dy": 0.0, "Po": 0.47}, "threshold_shift_V": -2.461, "largest_force_left_eV_per_angstrom": 0.136, "dopants": {"Dy": {"effective_coordination_number": 5.64, "oxygen_bond_angstrom": 2.26, "share_of_its_oxygens_on_Si": 0.31, "share_of_its_oxygens_on_Hf": 0.77}, "Po": {"effective_coordination_number": 3.68, "oxygen_bond_angstrom": 2.086, "share_of_its_oxygens_on_Si": 0.3, "share_of_its_oxygens_on_Hf": 0.7}}, "Si_O_Si_bridges": 41, "oxygens_on_one_Si": 14, "O_O_bonds": 0}, "structure_from_the_learned_potentials": {"cell_angstrom": [10.5, 10.5, 29.0], "elements": "Si Si O O Si O Si O O O O O Si O O O Si O O O O Si O O Si O O O O O Si O O O O O O Si O O Si O O O Si O O O O O O Si O Si O O O Si O Si Si O Si Si Si Si Si O Si O Si O O O O Hf O Hf O O Hf O O Hf Hf Hf O Hf Hf O Hf O O O O O O O O Hf Hf O O O Hf Hf O Hf O O O O O Hf O O Hf Hf O O O Hf O O O O O Hf O O O Hf Hf O O O O Hf Hf Hf O O O O Dy O Po O O O Po Po Po Po O O O O O O O Po Dy O O O O", "tags": "11101100101010010100111100111001100011101110011100100000011110100000011022212222111112112111122221212221221222112112221111211121112221221121212111111111111111111111111", "positions_angstrom": [[0.419, 8.277, 10.529], [2.357, 4.077, 10.193], [9.701, 7.791, 9.586], [8.092, 8.083, 7.495], [0.241, 2.918, 8.803], [6.716, 9.805, 15.939], [3.524, 4.917, 7.521], [3.116, 3.634, 6.576], [1.357, 9.419, 9.699], [4.098, 6.416, 5.029], [2.967, 2.596, 10.342], [0.769, 2.7, 5.6], [10.092, 7.848, 13.406], [2.774, 8.664, 5.999], [2.64, 6.227, 7.162], [5.261, 1.748, 11.602], [5.498, 5.743, 5.661], [0.847, 4.22, 9.561], [1.29, 6.825, 5.073], [4.812, 10.078, 5.593], [10.174, 6.195, 13.197], [3.278, 5.111, 12.868], [1.511, 7.139, 10.934], [3.706, 0.2, 10.426], [6.309, 0.128, 5.787], [5.06, 5.32, 7.168], [4.566, 8.502, 17.779], [2.286, 4.597, 11.698], [3.34, 4.791, 9.108], [6.863, 2.955, 7.23], [2.055, 2.389, 6.556], [5.113, 1.997, 8.906], [2.842, 9.015, 12.415], [10.346, 6.828, 7.414], [1.585, 2.335, 8.114], [8.13, 5.674, 8.508], [7.588, 6.755, 10.772], [9.472, 1.576, 13.368], [6.809, 10.012, 13.273], [6.619, 6.899, 5.605], [8.547, 2.289, 10.56], [10.042, 2.07, 9.967], [3.595, 8.141, 9.963], [3.594, 10.123, 8.028], [2.75, 7.057, 5.768], [7.606, 1.554, 9.476], [5.86, 5.301, 9.877], [8.52, 1.636, 12.014], [6.418, 1.572, 5.028], [9.166, 7.465, 5.173], [9.104, 5.495, 18.103], [3.431, 10.082, 6.422], [10.021, 4.987, 5.663], [7.791, 7.989, 5.888], [2.642, 0.963, 6.058], [6.151, 4.342, 5.054], [6.517, 0.387, 7.372], [7.087, 0.272, 14.68], [10.216, 8.626, 11.936], [2.961, 9.639, 9.469], [4.339, 1.757, 10.324], [9.66, 3.036, 7.583], [7.498, 5.263, 10.013], [9.029, 7.041, 8.334], [10.364, 6.546, 5.803], [6.956, 3.012, 5.597], [6.589, 1.735, 8.258], [8.534, 3.008, 5.201], [9.867, 3.431, 6.008], [2.437, 5.185, 14.242], [2.913, 7.702, 11.548], [7.341, 9.453, 5.334], [6.058, 7.386, 23.966], [8.45, 9.135, 21.959], [3.251, 0.386, 23.914], [7.338, 4.795, 17.135], [5.729, 2.136, 22.155], [9.867, 0.382, 22.444], [6.058, 0.387, 23.966], [3.201, 9.137, 21.957], [1.582, 10.205, 14.498], [5.793, 8.537, 11.35], [3.628, 5.226, 18.053], [3.57, 1.944, 19.686], [3.359, 4.711, 16.097], [7.202, 9.135, 23.544], [9.888, 7.552, 20.326], [8.408, 2.072, 19.351], [4.616, 7.386, 22.439], [1.101, 0.743, 16.144], [5.693, 8.001, 16.081], [8.399, 4.45, 15.387], [3.408, 2.793, 15.715], [5.729, 5.635, 22.154], [3.2, 2.137, 21.957], [0.809, 0.383, 23.97], [3.2, 5.639, 21.957], [4.556, 1.851, 18.027], [8.499, 3.887, 23.918], [4.662, 5.574, 19.645], [1.954, 5.633, 23.544], [6.058, 3.887, 23.968], [0.479, 9.135, 22.156], [6.893, 5.767, 13.207], [7.203, 5.635, 23.545], [1.954, 2.134, 23.544], [1.351, 4.707, 16.682], [7.203, 2.135, 23.545], [0.808, 3.884, 23.972], [3.249, 3.886, 23.912], [9.927, 3.163, 13.44], [4.867, 7.386, 20.41], [8.45, 2.137, 21.96], [1.445, 9.153, 20.125], [1.794, 2.613, 18.873], [3.25, 7.386, 23.915], [9.866, 7.384, 22.445], [4.617, 3.887, 22.44], [6.569, 5.439, 19.105], [9.469, 3.898, 20.271], [4.587, 0.4, 20.416], [8.36, 6.193, 19.812], [0.478, 5.634, 22.158], [8.597, 8.121, 13.915], [4.549, 4.166, 13.122], [7.396, 0.271, 19.796], [0.478, 2.134, 22.159], [6.935, 7.751, 12.958], [4.441, 3.735, 20.346], [10.185, 0.261, 20.407], [0.81, 7.384, 23.969], [1.955, 9.133, 23.543], [9.866, 3.884, 22.445], [3.803, 6.525, 12.179], [8.499, 7.386, 23.919], [8.499, 0.384, 23.917], [5.671, 4.407, 15.775], [8.928, 9.479, 19.417], [4.618, 0.387, 22.441], [0.628, 0.902, 18.004], [5.728, 9.137, 22.154], [7.264, 3.058, 18.2], [8.45, 5.638, 21.959], [0.334, 9.26, 18.413], [5.674, 9.246, 19.619], [2.428, 7.674, 19.397], [4.284, 1.067, 16.088], [5.439, 8.01, 14.125], [3.972, 6.717, 15.955], [8.5, 1.086, 14.588], [6.434, 3.955, 13.918], [2.641, 7.799, 17.209], [10.343, 4.727, 14.66], [5.794, 7.44, 9.692], [9.11, 0.561, 18.067], [8.119, 3.898, 10.579], [2.244, 0.244, 19.278], [0.706, 8.378, 14.419], [6.939, 6.699, 16.642], [7.545, 7.981, 19.294], [2.91, 9.333, 15.934], [0.585, 4.329, 18.671], [4.716, 10.356, 12.611], [10.006, 2.765, 17.984], [5.936, 1.5, 14.789], [3.331, 0.603, 14.082], [0.267, 0.662, 13.31]]}, "structure_after_r2SCAN": {"cell_angstrom": [10.5, 10.5, 29.0], "elements": "Si Si O O Si O Si O O O O O Si O O O Si O O O O Si O O Si O O O O O Si O O O O O O Si O O Si O O O Si O O O O O O Si O Si O O O Si O Si Si O Si Si Si Si Si O Si O Si O O O O Hf O Hf O O Hf O O Hf Hf Hf O Hf Hf O Hf O O O O O O O O Hf Hf O O O Hf Hf O Hf O O O O O Hf O O Hf Hf O O O Hf O O O O O Hf O O O Hf Hf O O O O Hf Hf Hf O O O O Dy O Po O O O Po Po Po Po O O O O O O O Po Dy O O O O", "tags": "11101100101010010100111100111001100011101110011100100000011110100000011022212222111112112111122221212221221222112112221111211121112221221121212111111111111111111111111", "positions_angstrom": [[0.457, 8.293, 10.513], [2.382, 4.093, 10.22], [9.717, 7.815, 9.58], [8.092, 8.083, 7.495], [0.248, 2.938, 8.814], [6.458, 10.388, 16.027], [3.524, 4.917, 7.521], [3.116, 3.634, 6.576], [1.382, 9.414, 9.649], [4.098, 6.416, 5.029], [2.939, 2.59, 10.323], [0.769, 2.7, 5.6], [10.177, 8.258, 13.514], [2.774, 8.664, 5.999], [2.64, 6.227, 7.162], [5.216, 1.784, 11.603], [5.498, 5.743, 5.661], [0.865, 4.228, 9.591], [1.29, 6.825, 5.073], [4.812, 10.078, 5.593], [10.338, 6.613, 13.577], [3.459, 5.237, 12.809], [1.542, 7.117, 10.845], [3.707, 0.221, 10.404], [6.309, 0.128, 5.787], [5.06, 5.32, 7.168], [4.527, 9.056, 17.886], [2.402, 4.609, 11.735], [3.344, 4.78, 9.103], [6.863, 2.955, 7.23], [2.055, 2.389, 6.556], [5.11, 2.007, 8.893], [2.887, 8.998, 12.252], [10.346, 6.828, 7.414], [1.585, 2.335, 8.114], [8.13, 5.674, 8.508], [7.656, 6.812, 10.748], [9.3, 2.01, 13.423], [6.665, 10.451, 13.378], [6.619, 6.899, 5.605], [8.496, 2.352, 10.554], [10.002, 2.133, 9.98], [3.667, 8.153, 9.868], [3.594, 10.123, 8.028], [2.75, 7.057, 5.768], [7.604, 1.548, 9.471], [5.811, 5.51, 9.867], [8.456, 1.764, 12.026], [6.418, 1.572, 5.028], [9.166, 7.465, 5.173], [9.101, 6.262, 18.234], [3.431, 10.082, 6.422], [10.021, 4.987, 5.663], [7.791, 7.989, 5.888], [2.642, 0.963, 6.058], [6.151, 4.342, 5.054], [6.517, 0.387, 7.372], [6.903, 0.788, 14.74], [10.362, 8.754, 11.929], [2.983, 9.644, 9.464], [4.328, 1.774, 10.314], [9.66, 3.036, 7.583], [7.447, 5.338, 9.998], [9.029, 7.041, 8.334], [10.364, 6.546, 5.803], [6.956, 3.012, 5.597], [6.589, 1.735, 8.258], [8.534, 3.008, 5.201], [9.867, 3.431, 6.008], [2.696, 5.61, 14.161], [2.965, 7.688, 11.411], [7.341, 9.453, 5.334], [6.206, 8.2, 24.0], [8.599, 9.948, 21.992], [3.399, 1.199, 23.947], [7.381, 5.505, 17.269], [5.877, 2.949, 22.188], [10.016, 1.196, 22.478], [6.206, 1.2, 24.0], [3.349, 9.95, 21.99], [1.442, 10.857, 14.753], [5.91, 8.745, 11.37], [3.554, 5.984, 18.114], [3.684, 2.758, 19.738], [3.31, 5.399, 16.137], [7.35, 9.948, 23.577], [9.92, 8.312, 20.361], [8.496, 2.792, 19.481], [4.764, 8.199, 22.473], [1.13, 1.635, 16.265], [5.511, 8.55, 16.139], [8.615, 5.1, 15.65], [3.336, 3.458, 15.693], [5.877, 6.448, 22.188], [3.348, 2.95, 21.99], [0.957, 1.196, 24.003], [3.348, 6.452, 21.991], [4.589, 2.54, 17.999], [8.647, 4.7, 23.952], [4.609, 6.419, 19.702], [2.102, 6.446, 23.578], [6.206, 4.7, 24.001], [0.627, 9.948, 22.19], [6.836, 6.243, 13.378], [7.351, 6.448, 23.578], [2.102, 2.947, 23.578], [1.292, 5.483, 16.622], [7.351, 2.948, 23.578], [0.956, 4.697, 24.006], [3.397, 4.699, 23.946], [9.415, 3.641, 13.474], [5.019, 8.204, 20.459], [8.598, 2.95, 21.993], [1.617, 9.97, 20.237], [1.853, 3.427, 19.0], [3.398, 8.2, 23.949], [10.014, 8.197, 22.478], [4.765, 4.7, 22.474], [6.543, 6.265, 19.124], [9.64, 4.66, 20.32], [4.734, 1.237, 20.441], [8.336, 7.015, 19.898], [0.626, 6.447, 22.191], [8.65, 8.594, 13.873], [4.753, 4.314, 13.066], [7.507, 1.017, 19.913], [0.626, 2.947, 22.193], [6.899, 8.192, 13.12], [4.552, 4.55, 20.357], [10.336, 1.099, 20.424], [0.958, 8.197, 24.003], [2.103, 9.946, 23.577], [10.014, 4.697, 22.479], [3.969, 6.56, 11.946], [8.647, 8.199, 23.952], [8.648, 1.198, 23.95], [5.699, 4.978, 15.881], [9.034, 10.221, 19.524], [4.766, 1.2, 22.475], [0.711, 1.68, 18.16], [5.876, 9.95, 22.187], [7.319, 3.808, 18.39], [8.598, 6.451, 21.993], [0.498, 10.009, 18.52], [5.738, 10.04, 19.612], [2.511, 8.387, 19.575], [4.162, 1.742, 16.154], [5.298, 8.528, 14.151], [3.76, 7.409, 15.973], [8.371, 1.483, 14.663], [6.495, 4.402, 14.106], [2.534, 8.427, 17.417], [10.432, 4.968, 14.768], [5.928, 7.604, 9.767], [9.196, 1.285, 18.156], [8.004, 3.938, 10.534], [2.4, 1.03, 19.344], [0.689, 9.007, 14.502], [6.88, 7.336, 16.582], [7.604, 8.794, 19.283], [2.691, 10.068, 16.295], [0.572, 5.094, 18.759], [4.524, 10.458, 12.687], [10.057, 3.513, 18.047], [5.859, 2.094, 14.862], [3.206, 0.912, 14.094], [0.212, 1.277, 13.462]]}, "notes_on_the_results": {"known_limit": "Where our DFT code holds a lanthanide's 4f shell in the core, it uses pslibrary's PAW files with an added f projector. That projector was set by agreement with VASP, so a repeat in VASP isn't wholly independent. "}, "run_times": ["melt and quench of 2 cells with the learned potential PET-MAD, 64 runs (167 atoms): 2,096 to 4,806 s each on 4 vCPUs (AMD EPYC, Intel Xeon).", "r²SCAN relaxation in our DFT code, 128 runs (167 atoms): 538 to 2,374 s each on 16 vCPUs (AMD EPYC, Intel Xeon).", "HSE06 single point in our DFT code, 4 runs (167 atoms): 766 to 1,958 s each on 16 vCPUs (AMD EPYC, Intel Xeon)."]}